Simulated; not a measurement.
{"formula": "Y8As4S3", "space_group": "C2/m", "property": "plasma frequency and Fermi velocity", "method": {"name": "r²SCAN", "program": "The DFT code and BoltzTraP2 26.3.1", "known_error": "In our tests on 28 metals, its plasma frequencies missed the measured ones by 13% in the median and were mostly too high, most of all in the magnets Fe and FeSn, at 1.7 and 2.6 times the measured."}, "notes": ["BoltzTraP2 interpolated the bands from 3180 irreducible k-points. The sums over the Fermi surface are at 300 K, without spin–orbit coupling. The plasma frequency is Drude's, unscreened. All electrons are taken to have one mean free path λ, which isn't calculated. Correlations that make electrons heavier are left out."], "values": {"plasma_frequency_eV": 3.02, "rms_fermi_velocity_1e5_m_per_s": 4.24, "resistivity_times_mean_free_path_1e-16_ohm_m2": 25.8, "lowest_plasma_frequency_eV": 2.91, "highest_plasma_frequency_eV": 3.12, "resistivity_times_mean_free_path_along_best_axis_1e-16_ohm_m2": 24.0, "resistivity_times_mean_free_path_along_worst_axis_1e-16_ohm_m2": 27.6}, "structure": {"cell": {"a": 11.317, "b": 11.335, "c": 7.994, "beta": 134.73}, "sites": [["Y", "4g", 0, 0.2495, 0], ["Y", "4h", 0, 0.2501, 0.5], ["Y", "4i", 0.2462, 0, 0.4946], ["Y", "4i", 0.25, 0, 0.9981], ["As", "2a", 0, 0, 0], ["As", "2d", 0, 0.5, 0.5], ["As", "4e", 0.25, 0.25, 0], ["S", "2c", 0, 0, 0.5], ["S", "4f", 0.25, 0.25, 0.5]], "relaxed_in": "r²SCAN", "starting_structure": "a calculated one from the Alexandria database"}, "ground_state": {"method": "r²SCAN", "program": "dft", "energy_above_hull_meV_per_atom": 27, "magnetic_order": "none"}, "notes_on_the_results": {"notes": ["The plasma frequency is 3.12 eV at 7° from a, 3.02 along b and 2.91 at 7° from the normal to the ab plane, with a root mean square of 3.02. On their own k-mesh, these sums have 0.47 states per eV and atom at the Fermi level.", "The resistivity times λ is 24.0 × 10⁻¹⁶ Ω m² at 9° from a, 26.2 along b and 27.6 at 9° from the normal to the ab plane, with a harmonic mean of 25.8."]}, "run_times": {"this_property": ["r²SCAN single point with band energies, 10 runs (15 atoms, 5×5×5 k-mesh): from 12 s (bands at 60 k-points) to 99 s (bands at 1,590 k-points) on 16 vCPUs (AMD EPYC), summing to 7.0 min.", "BoltzTraP2, band interpolation and Boltzmann transport, 4 runs (15 atoms, 5 bands): from 2 s (60 irreducible k-points) to 7 s (1,161 irreducible k-points) on 4 vCPUs (AMD EPYC), summing to 15 s.", "BoltzTraP2, band interpolation and Boltzmann transport (15 atoms, 5 bands, 3,180 irreducible k-points): 35 s on 32 vCPUs (AMD EPYC).", "Together these used 2.2 vCPU-hours."]}}